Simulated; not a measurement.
{"formula": "Sr3Ni2Zn4", "space_group": "C2/m", "property": "Bader charges", "method": {"name": "r²SCAN, with Bader's analysis of the density", "program": "our DFT code", "known_error": "In our tests on over 100 crystals, our DFT code's and VASP's mean charges of an element differed by 0.01 e in the median, and by about 0.3 e at most, in perchlorates, where our DFT code's match a calculation with all the electrons."}, "notes": ["Sites are numbered by element in the order of the structure's list, and are given only where an element's atoms differ by 0.05 e or more.", "A Bader charge is not an oxidation state: in a salt it's usually smaller, and in an alloy it also counts how the atoms share the space.", "Our own script averages the atoms' charges, and gives any maximum of the density on a bond between two like atoms of a non-metal or metalloid to those atoms.", "Electrons between the atoms, as in an electride, count as an atom's unless the density has a maximum there."], "structure": {"cell": {"a": 11.342, "b": 4.196, "c": 9.284, "beta": 111.04}, "sites": [["Sr", "2a", 0, 0, 0], ["Sr", "4i", 0.3919, 0, 0.3104], ["Ni", "4i", 0.3233, 0, 0.698], ["Zn", "4i", 0.1646, 0, 0.4311], ["Zn", "4i", 0.2741, 0, 0.9312]], "relaxed_in": "r²SCAN", "starting_structure": "a calculated one from the Alexandria database"}, "values": {"mean_charges_e": {"Sr": 1.3, "Ni": -0.83, "Zn": -0.56}, "charges_of_unlike_sites_e": {"Zn1": -0.42, "Zn2": -0.69}, "mean_basin_volumes_Å3": {"Sr": 20.9, "Ni": 22.9, "Zn": 24.4}}, "ground_state": {"method": "r²SCAN", "program": "our DFT code", "energy_above_hull_meV_per_atom": 79, "magnetic_order": "none"}, "run_times": {"this_property": ["Our DFT code, r²SCAN single point with Bader charges (9 atoms, 480 k-points): 11 s on 16 vCPUs (AMD EPYC)."]}}